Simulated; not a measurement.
{"step": "CH3C(CH2)NC(CH3)NCCH3* → CH3CNC(CH3)NC(CH2)CH2* + H*", "face": "δ-Ni₂Si(100)", "about": "Part of a network of reactions for the thermal atomic layer deposition of Ni2Si on itself. The slab was cut from the crystal at rev-vdW-DF2's lattice (a = 5.016, b = 3.715, c = 7.040 Å), and is 6.9 Å thick, with its lowest 44% of atoms held and Ni outermost. In rev-vdW-DF2 it had the lowest surface energy, by only 1 to 3%, of 57 endings of 9 low-index faces that aren't polar, each in its smallest cell, at chemical potentials midway between those of the film's equilibria with its two neighbouring solids. In rev-vdW-DF2's tests of this slab with Cl, CO and an adatom, a finer k-mesh than the energies' moved an energy of adsorption by up to 0.007 eV (0.5%), a wider cell (where the site was the same) by 0.009 eV (0.7%), and more held layers by 0.07 eV (5.0%), where the percentages are of those energies' mean size. The film is taken to be this form of the crystal, though it may grow in another, or be amorphous.", "method": "Plane-wave PAW DFT in our DFT code. rev-vdW-DF2 made the structures and vibrations, from starts that learned potentials proposed, and r²SCAN+rVV10, optB88-vdW and RPBE are single points on those structures. optB88-vdW is close kin to rev-vdW-DF2, so their agreement shows little, and RPBE has no dispersion, so it binds large fragments too weakly. A star marks what is adsorbed. Each fragment is alone in its cell on a clean face, where a film that grows is crowded and rough. Energies are electronic, with no zero-point energy unless they say so. The slab is Ni48Si24, with its lowest 32 atoms held, in a cell of 1.05 nm² by 25 Å, with a dipole correction. Its k-mesh is 2×2 shifted for structures and 3×3 for energies, which are extrapolated from a Gaussian smearing of 0.2 eV. Each energy had a search for lower electronic states. rev-vdW-DF2's also tested for a magnet, and the other methods have spin only where it found one. Wavenumbers are with the slab held still, so by the reduced mass the stretch of a bond to one of its atoms is too low, by up to about half where that atom is much the lighter. Reactants and products are each at their lowest found, and apart, from runs that aren't among those timed here. Atoms count as bonded within 1.22 times the sum of their covalent radii plus 0.1 Å, and hollows of different stacking aren't told apart.", "search": "The learned potential PET-MAD began 18 scans and 40 guesses with the bonds half made, and refined the lowest, which it also tried at 24 other places. Another learned potential climbed from 32 copies of the lowest tops. DFT tried 3 of the lowest paths, and a lower one may exist. Moves between sites and conformers are taken to be faster than the step. One calculator jumped between all these structures, which is the likely cause of any warning on its trajectory's energy.", "known_errors": ["Against 15 barriers of small molecules on Ru, Rh, Ir and NiAl, derived from measurements (three are those of functionals that match molecular beams, one of them RPBE), the mean absolute error was 0.41 eV (46% of the mean size) in rev-vdW-DF2, 0.50 (55%) in r²SCAN+rVV10, 0.35 (39%) in optB88-vdW and 0.16 (18%) in RPBE. On average rev-vdW-DF2 put the 7 from the gas 0.56 eV (77%) too low, the 5 splittings on the surface 0.29 eV (31%) too low and the 3 recombinations 0.28 eV (22%) too high. In rev-vdW-DF2, 29 differences between them of over 0.2 eV (0.87 on average) were 58% off, and 86% had the right sign. So rev-vdW-DF2 missed our pass mark (0.2 eV and 25%, with differences under 50% off and 85% right in sign). RPBE met it. Trends between faces are barely tested. No measured case had a halogen, a precursor or a large ligand, or was on Mo or a silicide.", "A random 162 steps were searched again on PET-MAD alone, about three times as hard and from another seed. In rev-vdW-DF2 its top was over 0.1 eV lower (about 14% of a typical barrier) in 24, and that much higher in 11. Only 10 of the lower ones were converged saddles that lead to the products, and those were at most 0.5 eV lower.", "As a test of the program alone, VASP made r²SCAN+rVV10 single points on the same structures for 1099 steps of smaller fragments without spin. Its barriers differed from our DFT code's by a mean 0.004 eV (0.6% of their mean size), and by at most 0.03."], "outcome": "The top is a saddle that was converged on DFT's forces, with a negative curvature along its mode. DFT relaxations from its two sides gave the structures before and after it. Those could stop at 0.05 eV/Å, so either may be a shelf and no true minimum.", "top_above_the_reactants_eV": {"rev-vdW-DF2": 0.91, "r²SCAN+rVV10": 0.93, "optB88-vdW": 0.93, "RPBE": 0.97, "range": "0.06 eV, 6% of their mean size (0.02 eV without RPBE)"}, "reaction_energy_eV": {"rev-vdW-DF2": 0.35, "r²SCAN+rVV10": 0.35, "optB88-vdW": 0.41, "RPBE": 0.45, "range": "0.10 eV, 26% of their mean size (0.06 eV without RPBE)", "signs": "agree"}, "rates": {"about": "By transition-state theory, at kT/h over the highest in free energy of the top and the two sides, with no tunnelling, diffusion or count of equivalent paths. Where two fragments meet, a constant is per site, and is to be multiplied by both coverages. The adsorbate's atoms vibrate harmonically on a rigid slab, with imaginary modes and those under 50 cm⁻¹ raised to that, which understates the entropy of what is loosely bound.", "°C": [200, 300, 400], "forward": {"rev-vdW-DF2_zero_point_change_to_the_top_eV": -0.19, "rev-vdW-DF2_prefactor_over_the_top_at_300_°C_per_s": "4.5e+12", "log10_rate_constant_per_s": {"rev-vdW-DF2": [4.9, 6.3, 7.3], "r²SCAN+rVV10": [4.6, 6.1, 7.1], "optB88-vdW": [4.7, 6.1, 7.2], "RPBE": [4.2, 5.8, 6.8], "range": [0.7, 0.5, 0.5], "range_without_RPBE": [0.3, 0.2, 0.2]}}, "backward": {"rev-vdW-DF2_zero_point_change_to_the_top_eV": -0.02, "rev-vdW-DF2_prefactor_over_the_top_at_300_°C_per_s": "6.7e+12", "log10_rate_constant_per_s": {"rev-vdW-DF2": [7.0, 8.1, 8.8], "r²SCAN+rVV10": [6.7, 7.8, 8.6], "optB88-vdW": [7.5, 8.4, 9.1], "RPBE": [7.4, 8.4, 9.1], "range": [0.8, 0.6, 0.5], "range_without_RPBE": [0.8, 0.6, 0.5]}}}, "in_rev-vdW-DF2": {"apart": {"CH3C(CH2)NC(CH3)NCCH3*": "C to 1 Ni (×3); N to 1 Ni; N to 1 Si", "CH3CNC(CH3)NC(CH2)CH2*": "C to 1 Ni (×4); N to 1 Ni; N to 1 Si", "H*": "H to 2 Ni"}, "along_the_path": {"before": {"eV_against_the_top_on_the_structures_mesh": -0.9, "parting_C5–H6_Å": 1.1, "bonded": "C to 1 Ni (×3); N to 1 Ni; N to 1 Si"}, "top": {"eV_against_the_top_on_the_structures_mesh": 0.0, "parting_C5–H6_Å": 1.71, "bonded": "C to 1 Ni (×2); H to 2 Ni; N to 1 Ni; N to 1 Si"}, "after": {"eV_against_the_top_on_the_structures_mesh": -0.17, "parting_C5–H6_Å": 2.73, "bonded": "C to 1 Ni (×2); H to 2 Ni; N to 1 Ni; N to 1 Si"}}, "at_the_top": {"bonds_to_the_slab_Å": {"C1–Ni(s)": [2.0], "H6–Ni(s)": [1.69, 1.78], "N9–Ni(s)": [1.95], "N15–Si(s)": [1.9], "C16–Ni(s)": [1.83]}, "own_bonds_Å": {"C1–C4": 1.44, "C4–C5": 1.4, "C4–N9": 1.43, "N9–C10": 1.31, "C10–C11": 1.5, "C10–N15": 1.38, "N15–C16": 1.35, "C16–C17": 1.5}, "bader_charge_e": -0.93, "bader_charges_e": {"C1": -0.14, "C4": 0.31, "C5": -0.08, "N9": -1.12, "C10": 0.98, "C11": 0.03, "N15": -1.42, "C16": 0.33, "C17": 0.01}, "work_function_eV": {"clean": 4.95, "with_it": 3.55}, "d_band_centre_of_the_bonded_atoms_when_clean_eV": -1.45, "largest_move_of_a_slab_atom_Å": 0.47, "wavenumbers_cm-1": "679i 23 64 86 138 165 175 216 219 232 254 280 318 345 396 425 436 507 526 564 578 646 665 690 746 828 852 868 889 910 964 982 996 1008 1040 1090 1146 1251 1265 1316 1325 1354 1363 1400 1418 1421 1430 1439 1445 1508 2915 2951 2974 2992 3022 3036 3046 3056 3072 3135", "structure_Å": "C1 0.00 0.00 2.00; H2 -0.65 0.85 2.24; H3 -0.28 -0.92 2.51; C4 1.41 0.28 1.99; C5 2.41 -0.66 2.30; H6 3.06 -1.18 0.80; H7 3.42 -0.32 2.50; H8 2.11 -1.60 2.77; N9 1.83 1.52 1.44; C10 2.56 2.39 2.11; C11 2.82 2.29 3.58; H12 3.88 2.07 3.78; H13 2.21 1.48 4.01; H14 2.56 3.23 4.08; N15 3.11 3.38 1.33; C16 3.93 4.43 1.57; C17 4.23 4.97 2.93; H18 4.85 5.87 2.84; H19 3.30 5.25 3.46; H20 4.77 4.24 3.55; Ni(s) -0.27 -0.16 0.02; Ni(s) 4.14 -0.77 -0.56; Ni(s) 2.45 -2.53 -0.01; Ni(s) 1.46 1.66 -0.47; Si(s) 3.02 3.38 -0.57; Ni(s) 4.61 5.11 0.01"}}, "run_times": ["a search for a fragment's poses with the learned potential PET-MAD (92 atoms): 1,110 s on 16 vCPUs (Intel Xeon).", "a search for a step's saddles with the learned potential PET-MAD (92 atoms): 1,198 s on 16 vCPUs (AMD EPYC).", "rev-vdW-DF2 search for a saddle and its ends in our DFT code, with the learned potential PET-MAD choosing the steps (92 atoms): 855 s on 16 vCPUs (AMD EPYC).", "rev-vdW-DF2 relaxation of a slab in our DFT code (72 atoms): 23 s on 16 vCPUs (AMD EPYC).", "rev-vdW-DF2 single point on a slab in our DFT code, with a search for lower electronic states, 3 runs (72 to 92 atoms): 17 to 342 s each on 16 vCPUs (AMD EPYC).", "r²SCAN+rVV10 single point on a slab in our DFT code, with a search for lower electronic states, 2 runs (72 to 92 atoms): 100 to 397 s each on 16 vCPUs (AMD EPYC, Intel Xeon).", "optB88-vdW single point on a slab in our DFT code, with a search for lower electronic states, 2 runs (72 to 92 atoms): 37 to 75 s each on 16 vCPUs (AMD EPYC, Intel Xeon).", "RPBE single point on a slab in our DFT code, with a search for lower electronic states, 2 runs (72 to 92 atoms): 30 to 52 s each on 16 vCPUs (AMD EPYC).", "searches for saddles and their ends with a learned potential, and not DFT (92 atoms): 12 s on one shared H100.", "rev-vdW-DF2 force constants of an adsorbate by finite differences in our DFT code, 4 runs (92 atoms): 434 to 1,253 s each on 16 vCPUs (AMD EPYC, Intel Xeon)."]}